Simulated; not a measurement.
{"formula": "HfZr2Si2", "space_group": "P4/mbm", "property": "electric field gradients and quadrupole couplings", "method": {"name": "r²SCAN", "program": "dft", "known_error": "In our tests on 74 crystals, 83 quadrupole couplings of various elements lay typically 10% from the measured ones, and within 25% four times in five, though small ones can be far off."}, "notes": ["The gradients are for atoms at rest. Vzz is the tensor's principal value of largest size. A coupling is the size of eQVzz/h, for the isotope's tabulated quadrupole moment Q (Stone, IAEA, INDC(NDS)-0833, 2021).", "Spin–orbit coupling is left out, which can move the gradients at and beside Hf. In our tests it moved some heavy elements' by next to nothing, and Bi's in Bi₂Se₃ by over half."], "caution": "Some of these results are doubtful; see the notes after them.", "values": {"sites": {"Hf": {"Vzz_1e21_V_per_m2": 3.74, "asymmetry": 0.0, "Vzz_axis": "along c", "isotope": "177Hf", "quadrupole_coupling_size_MHz": 305, "highest_NQR_line_MHz": 65.3}, "Zr": {"Vzz_1e21_V_per_m2": 0.49, "asymmetry": 0.58, "isotope": "91Zr", "quadrupole_coupling_size_MHz": 2.1, "highest_NQR_line_MHz": 0.595}, "Si": {"Vzz_1e21_V_per_m2": 2.02, "asymmetry": 0.16}}}, "structure": {"cell": {"a": 7.056, "c": 3.712}, "sites": [["Hf", "2a", 0, 0, 0], ["Zr", "4h", 0.1731, 0.6731, 0.5], ["Si", "4g", 0.3767, 0.8767, 0]], "relaxed_in": "r²SCAN", "starting_structure": "a calculated one from the Open Quantum Materials Database"}, "ground_state": {"method": "r²SCAN", "program": "dft", "energy_above_hull_meV_per_atom": 0, "magnetic_order": "none"}, "notes_on_the_results": {"notes": ["At Zr and Si, a coarser mesh of k-points may change the gradient by up to a quarter, or by 0.04 × 10²¹ V/m² where it is small."]}, "run_times": {"this_property": ["r²SCAN single point with electric field gradients (10 atoms, 2,156 k-points): 16 s on 16 vCPUs (AMD EPYC).", "r²SCAN single point with electric field gradients (10 atoms, 1,000 k-points): 27 s on 4 vCPUs (AMD EPYC).", "Together these used 6.1 vCPU-minutes."]}}